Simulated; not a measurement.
{"formula": "BaRu2O6", "space_group": "Pbam", "property": "magnetocrystalline anisotropy and orbital moments", "method": {"name": "r²SCAN with spin–orbit coupling, in the projected form, by second variation, without the spins' canting", "program": "dft", "known_error": "On insulators with first-row d³ or high-spin d⁵ ions in our tests, it missed the measured anisotropy by up to 0.35 meV per magnetic atom. On eight of those in the DFT code, second variation missed by up to 0.13 meV, which was half of that crystal's measured value, and gave the wrong sign for one with a tiny anisotropy. r²SCAN has no unique form for spins that can tilt. On 60 random magnets with small cells, in the DFT code but with older PAW data and coarser k-meshes, the spin–orbit part in its multicollinear form, which we trust less, differed from the projected form's by a median of 21%, and had the other sign for 6."}, "notes": ["With 4d and 5d ions we have set three insulators against measurements, whose sizes are uncertain by a factor of two or three. For SrRu₂O₆ and NaOsO₃ r²SCAN gave the measured easy axis, but a smaller size, by up to about five times, or fifteen with canting left out. For (NH₄)₂ReF₆, with rubidium standing in for its ammonium, it gave about twice the size that a powder's susceptibility suggests, and the other sign.", "The anisotropy is for 0 K, and includes the dipolar energy. We haven't tested the orbital moments against measurements.", "An element's sites are numbered as they come in the structure.", "The remaining notes are on the crystal's structure and ground state.", "r²SCAN can choose the wrong magnetic order, or give one to a crystal that really has none."], "caution": "The crystal's structure or ground state is in some doubt; see the notes after the results.", "values": {"anisotropy_constant_MJ_per_m3": 0.36, "anisotropy_energy_meV_per_magnetic_atom": 0.13, "easy_axis": "b", "hard_axis": "a", "direction_is_clear_of_the_known_error": false, "orbital_moments_μB": {"spins along b": {"Ru": -0.022, "O2": -0.003, "O3": -0.004}, "spins along c": {"Ru": -0.014, "O2": 0.0, "O3": 0.001}}}, "structure": {"cell": {"a": 6.037, "b": 10.097, "c": 3.815}, "sites": [["Ba", "2a", 0, 0, 0], ["Ru", "4h", 0.0758, 0.3549, 0.5], ["O", "4g", 0.0846, 0.3519, 0], ["O", "4h", 0.1177, 0.7973, 0.5], ["O", "4h", 0.1935, 0.5357, 0.5]], "relaxed_in": "r²SCAN", "starting_structure": "a calculated one from the Open Quantum Materials Database"}, "ground_state": {"method": "r²SCAN", "program": "dft", "energy_above_hull_meV_per_atom": 62, "magnetic_order": "antiferromagnetic"}, "notes_on_the_results": {"notes": ["In the calculated order, spins are opposed in all of the Ru–Ru pairs at 3.07 Å and in all at 3.69 Å. The real crystal's pattern can be another.", "Spin–orbit coupling is added to the collinear state by second variation. In r²SCAN the spin moments within atomic spheres are Ru ±1.22, O2 ±0.06 μB. Without spin–orbit coupling, and on a rough k-mesh, the gap is about 0.5 eV.", "The easiest direction comes out as b. Spins along c cost 0.132 meV per magnetic atom more, and along a, the hardest, 0.210. The barrier between the first two is K = 0.363 MJ/m³, to within about 0.002 from the k-points and their smearing. In our tests on insulators semilocal functionals have missed by as much as this K, so which direction is easiest is in some doubt.", "In meV per magnetic atom, the energy along c less that along b is made of +0.132 from spin–orbit coupling in second variation and −0.001 from the dipolar fields between the atoms (without a sample's shape). Half the change in each element's spin–orbit energy is Ba −0.026, Ru +0.123, O +0.036. That splits what two elements cause together equally between them, and would add up to the first part if second order were exact.", "Orbital moments are means over a site's atoms, projected on orthogonalised (Löwdin) atomic orbitals, in second variation, and positive where parallel to the atom's spin.", "The dipolar part is summed over the spin density of the run without spin–orbit coupling. It leaves out each atom's field on itself, taking an atom to be all the points that lie nearest to it. With touching spheres as the atoms, it would be +0.001 meV per magnetic atom, in place of −0.001.", "In its projected form, r²SCAN sees the spin density only along the direction that is being tested, so a tilt of the spins away from that direction has no exchange field. Symmetry lets the spins cant when they lie along some of these directions. The projected form leaves out the energy of that canting, which can exceed the whole anisotropy, and reverse its sign. Second variation in the multicollinear form, which includes canting but can also give an ion a false anisotropy, above all one of spin ½, would make the whole energy along c less that along b +0.216 meV per magnetic atom, in place of +0.132.", "The finest k-mesh has 432 points, with a smearing of 0.05 eV. The directions are compared by their free energies at that smearing. The PAW data and the cutoff, of 594 eV, are the defaults of the DFT code.", "The remaining notes are on the crystal's structure and ground state.", "The crystal lies 62 meV per atom above another structure of this formula, one built by analogy with a form of SrRu₂O₆, in space group P-31m.", "Without a U, the gap in r²SCAN of a compound with moments on an open d shell can be several times too narrow.", "The ground state leaves out spin–orbit coupling, which is strong on Ru, and can change or remove the moments, and with them the order and any gap."]}, "run_times": {"this_property": ["r²SCAN single point (36 atoms, 54 k-points, spin-polarised): 36 s on 8 vCPUs (Intel Xeon).", "NumPy and SciPy, dipolar sum over the spin density: 31 s on 8 vCPUs (Intel Xeon).", "r²SCAN single point with force-theorem magnetic anisotropy, continued from the converged state, 2 runs (36 atoms, 54 k-points, 432-point k-mesh for the non-self-consistent bands, spin-polarised): 6.0 to 7.1 min each on 8 vCPUs (Intel Xeon).", "Together these used 1.9 vCPU-hours."]}}